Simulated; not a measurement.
{"formula": "K5H3Br2", "space_group": "C2/m", "property": "effective masses", "method": {"name": "r²SCAN+rVV10 without spin–orbit coupling or phonons, as the bare bands' conductivity masses, averaged over each edge's carriers at 300 K", "program": "The DFT code and BoltzTraP2 26.3.1", "known_error": "We have no test on bands as narrow as its holes', whose masses depend strongly on the functional, and whose real carriers often hop as small polarons, while in our tests the electrons' masses of 12 semiconductors were 8% off HSE06's."}, "notes": ["A carrier's mass is the harmonic mean over directions.", "The distance to the next band is the least at one k-point, among the states within 0.1 eV of the edge.", "Coordinates of k are in the reciprocal axes of the conventional cell.", "The remaining notes are on the crystal's structure and ground state.", "The gap in r²SCAN+rVV10 is typically 20 to 30% too narrow, by our tests."], "structure": {"cell": {"a": 14.731, "b": 4.292, "c": 10.59, "beta": 124.72}, "sites": [["K", "2a", 0, 0, 0], ["K", "4i", 0.0817, 0, 0.4086], ["K", "4i", 0.3083, 0, 0.182], ["H", "2d", 0, 0.5, 0.5], ["H", "4i", 0.1142, 0, 0.8764], ["Br", "4i", 0.3256, 0, 0.733]], "relaxed_in": "r²SCAN+rVV10", "starting_structure": "a calculated one from the Alexandria database"}, "values": {"electron_mass_mₑ": 0.66, "electron_masses_by_direction_mₑ": {"at 16° from a": 0.46, "along b": 0.61, "at 16° from the normal to the ab plane": 1.4}, "electron_density_of_states_mass_mₑ": 0.72, "effective_density_of_conduction_states_at_300_K_per_cm3": 1.5e+19, "conduction_bottom_at": "zone-boundary point k = (1, 0, −0.5)", "distance_to_the_next_conduction_band_eV": 0.93, "hole_mass_mₑ": 7.1, "hole_masses_by_direction_mₑ": {"along b": 4.5, "along a": 6.7, "normal to the ab plane": 20}, "hole_density_of_states_mass_mₑ": 10, "effective_density_of_valence_states_at_300_K_per_cm3": 8.5e+20, "valence_top_at": "near k = (0, 0.4, 0)", "distance_to_the_next_valence_band_eV": 0.11}, "ground_state": {"method": "r²SCAN+rVV10", "program": "dft", "energy_above_hull_meV_per_atom": 17, "magnetic_order": "none"}, "run_times": {"this_property": ["r²SCAN+rVV10 single point with band energies, 5 runs (10 atoms, 40 k-points): from 6 s (bands at 58 k-points) to 10 s (bands at 320 k-points) on 16 vCPUs (Intel Xeon), summing to 42 s.", "r²SCAN+rVV10 single point with band energies (10 atoms, 40 k-points, bands at 1 k-point): 6 s on 4 vCPUs (Intel Xeon).", "BoltzTraP2, band interpolation and Boltzmann transport (10 atoms, 4 bands, 530 irreducible k-points): 4 s on 4 vCPUs (AMD EPYC).", "Together these used 12 vCPU-minutes."]}}